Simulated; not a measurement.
{"fragment": "N2", "formula": "N2", "covered_by": "CH2CHCHCH2*, 2 in the cell, or 1.8 a nm²", "face": "Mo(110)", "about": "Part of a network of reactions for the thermal atomic layer deposition of Mo on itself. The slab was cut from the crystal at rev-vdW-DF2's lattice (a = 3.149 Å), and is 6.7 Å thick, with its lowest 50% of atoms held. In rev-vdW-DF2's tests of this slab with Cl, CO and an adatom, a finer k-mesh than the energies' moved an energy of adsorption by up to 0.03 eV (1.5%), a wider cell (where the site was the same) by 0.02 eV (0.8%), and more held layers by 0.02 eV (0.9%), where the percentages are of those energies' mean size. ", "method": "Plane-wave PAW DFT in our DFT code. rev-vdW-DF2 made the structures and vibrations, from starts that learned potentials proposed, and r²SCAN+rVV10, optB88-vdW and RPBE are single points on those structures. optB88-vdW is close kin to rev-vdW-DF2, so their agreement shows little. RPBE has no dispersion, so it binds large fragments too weakly, to the slab and to each other. A star marks what is adsorbed. Energies are electronic, with no zero-point energy unless they say so. PET-MAD ran with D3 dispersion. The slab is Mo64, with its lowest 32 atoms held, in a cell of 1.12 nm² by 22.5 Å, with a dipole correction. Its k-mesh is 2×2 shifted for structures and 3×3 for energies, which are extrapolated from a Gaussian smearing of 0.2 eV. Each energy had a search for lower electronic states. rev-vdW-DF2's also tested for a magnet, and the other methods have spin only where it found one. In a bond or a structure the slab's atoms are marked (s) and the layer's (l), and z is from the slab's highest atom under the layer alone. Atoms count as bonded within 1.22 times the sum of their covalent radii plus 0.1 Å, and hollows of different stacking aren't told apart. Wavenumbers are with the slab held still, so by the reduced mass the stretch of a bond to one of its atoms is too low, by up to about half where that atom is much the lighter. The layer is held still too, so the stretch of a heavy atom's bond to one of its light atoms can be several times too low. The layer's copies are spectators, and whatever the equation names is added to them. Every structure has that same count, which stay whole on the slab but are arranged anew, and its energy is taken against the layer alone, as its own search arranged it, which needn't be the lowest way. What is added can squeeze the spectators into the rest of a small cell, which can cost more than on a wide face at this coverage. Only a metal atom that is added, bare or in a complex, may bond to spectators, and not if one of its ligands is their like. Any other bond to one counts as another species, and so as another step. Whether such a layer would form, or last at a process's temperature, isn't tested here.", "the_layer_alone_in_rev-vdW-DF2": {"copies_by_their_bonds": {"C to 2 Mo (×4); H to 1 Mo": 1, "C to 1 Mo; C to 2 Mo (×2); C to 3 Mo; H to 1 Mo (×2)": 1}}, "known_errors": ["Against 9 binding energies of H, O and small molecules on Ru, Rh and Ir, derived from measurements, the mean absolute error was 0.33 eV (29% of the mean size) in rev-vdW-DF2, 0.49 (43%) in r²SCAN+rVV10, 0.33 (29%) in optB88-vdW and 0.29 (25%) in RPBE. In rev-vdW-DF2, all of them were too strong. RPBE's error is mostly that of NH₃ and two alkanes, which it binds too weakly or not at all. In rev-vdW-DF2, 7 differences between them of over 0.2 eV (0.61 on average) were 25% off, and 100% had the right sign. So rev-vdW-DF2 missed our pass mark (0.2 eV and 25%, with differences under 50% off and 85% right in sign). Trends between faces are barely tested. No measured case had a halogen, a precursor or a large ligand, or was on Mo or a compound.", "That check is of clean faces. Among spectators only two values were checked, water's binding among O on Ru and CO's barrier to burning among O on Rh (with 0.44 of a layer, against the measured 0.5), and the mean absolute error was 0.18 eV (20% of the mean size) in rev-vdW-DF2, 0.33 (37%) in r²SCAN+rVV10, 0.18 (21%) in optB88-vdW and 0.27 (30%) in RPBE. These are too few for a pass.", "A lower arrangement may exist. A fragment that is no step's reactant has seldom had such a start.", "Of 161 random states and tops on covered faces, a search twice as long from another seed found one lower by over 0.1 eV for 29 (18%), by 1.12 eV at most, and only a higher one for 25. It found one for 1 of the 2 that had none.", "In 14 random cases with no spin in the narrower cells, VASP's r²SCAN+rVV10 gave the saddles' heights over their two ends within 0.008 eV of this program's on average (1.0% of their mean size), and 0.04 eV at worst."], "search": "The learned potential PET-MAD relaxed 72 starts, and then 32 changes to the lowest. Another learned potential relaxed the lowest again. DFT relaxed 5 of the proposed structures.", "reaction": "N2(g) → N2*", "its_energy_eV": {"covered": {"rev-vdW-DF2": -1.58, "r²SCAN+rVV10": -1.79, "optB88-vdW": -1.5, "RPBE": -0.78, "range": "1.01 eV, 72% of their mean size (0.29 eV without RPBE)", "signs": "agree"}, "clean": {"rev-vdW-DF2": -1.61, "r²SCAN+rVV10": -1.8, "optB88-vdW": -1.5, "RPBE": -0.78}}, "rise_from_the_clean_face_eV": {"rev-vdW-DF2": 0.03, "r²SCAN+rVV10": 0.01, "optB88-vdW": 0.0, "RPBE": -0.01, "range": "0.04 eV, of values near zero (0.03 eV without RPBE)", "signs": "too near zero to tell"}, "in_rev-vdW-DF2": {"bonded": "N to 3 Mo (×2)", "bonded_on_the_clean_face": "N to 3 Mo (×2)", "bonds_to_the_slab_Å": {"N1–Mo(s)": [2.06, 2.25, 2.26], "N2–Mo(s)": [2.08, 2.17, 2.18]}, "own_bonds_Å": {"N1–N2": 1.32}, "bader_charge_e": -1.44, "bader_charges_e": {"N1": -0.7, "N2": -0.75}, "work_function_eV": {"the_layer_alone": 3.87, "with_it": 3.89}, "wavenumbers_cm-1": "235 292 301 325 384 1108", "to_the_nearest_spectators_Å": ["N2–C(l) 3.13", "N2–C(l) 4.03"], "structure_Å": "N1 0.00 0.00 1.27; N2 -1.08 0.75 1.22; Mo(s) -1.49 -0.88 -0.16; Mo(s) 1.28 -0.89 -0.08; Mo(s) 0.33 1.75 -0.11; Mo(s) -2.51 1.82 0.14; C(l) -2.94 3.18 1.89; C(l) -3.81 -2.15 1.86"}, "run_times": ["a search for a fragment's layers with the learned potential PET-MAD (114 atoms): 840 s on 16 vCPUs (AMD EPYC).", "anneals by molecular dynamics, and relaxations with a learned potential, and not DFT (84 atoms): 120 s on one shared H100.", "relaxations with a learned potential, and not DFT, 2 runs (84 to 86 atoms): 1 to 2 s each on one shared H100.", "rev-vdW-DF2 relaxation of a slab in our DFT code, 10 runs (84 to 86 atoms): 75 to 162 s each on 16 vCPUs (AMD EPYC, Intel Xeon).", "rev-vdW-DF2 single point on a slab in our DFT code, with a search for lower electronic states, 4 runs (84 to 86 atoms): 33 to 390 s each on 16 vCPUs (AMD EPYC, Intel Xeon).", "a search for a fragment's poses with the learned potential PET-MAD (66 atoms): 85 s on 16 vCPUs (AMD EPYC).", "a search for a fragment's poses among spectators with the learned potential PET-MAD (86 atoms): 181 s on 16 vCPUs (AMD EPYC).", "r²SCAN+rVV10 single point on a slab in our DFT code, with a search for lower electronic states, 2 runs (84 to 86 atoms): 206 to 227 s each on 16 vCPUs (AMD EPYC, Intel Xeon).", "optB88-vdW single point on a slab in our DFT code, with a search for lower electronic states, 2 runs (84 to 86 atoms): 70 to 188 s each on 16 vCPUs (AMD EPYC, Intel Xeon).", "RPBE single point on a slab in our DFT code, with a search for lower electronic states, 2 runs (84 to 86 atoms): 45 to 57 s each on 16 vCPUs (AMD EPYC).", "rev-vdW-DF2 force constants of an adsorbate by finite differences in our DFT code (86 atoms): 382 s on 16 vCPUs (Intel Xeon)."]}